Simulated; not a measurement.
{"formula": "Bi2CuVO7", "space_group": "P-1", "property": "elastic stiffness", "method": {"name": "r²SCAN, from the stresses under strains of about 1% with the atoms relaxed, at 0 K", "program": "dft", "known_error": "In our tests of r²SCAN on semiconductors and insulators without moments, the bulk modulus was typically 6% from the measured one (167 crystals), and the shear modulus 4%, mostly too high (57). The strained cells have tetrahedra with Blöchl's correction."}, "notes": ["The constants are the independent ones, in Voigt's notation, with x along a and y in the plane of a and b.", "The first three moduli are a polycrystal's, as Hill's means of Reuss's and Voigt's bounds, and they give the sound speeds and the Debye temperature. The hydrostatic bulk modulus is a single crystal's, in the limit of zero pressure. The minimum conductivity is Cahill's estimate of what vibrations alone would carry in the same solid fully disordered, at high temperature, and isn't the crystal's.", "An elastically stable crystal can still have unstable vibrations.", "The values leave out spin–orbit coupling.", "The remaining notes are on the crystal's structure and ground state.", "r²SCAN binds monovalent Cu in oxides too weakly against divalent Cu and the metal, by about 0.1 eV for each Cu atom in our test against measurement. So it makes Cu₂O unstable against CuO and Cu, though the real one is stable.", "r²SCAN puts Cu's and Ag's filled d levels too high, so such a compound's gap is typically 0.8 to 1.5 eV too narrow, and can close."], "caution": "Some of these results are doubtful; see the notes after them.", "structure": {"cell": {"a": 5.992, "b": 7.162, "c": 7.711, "alpha": 90.22, "beta": 107.29, "gamma": 107.52}, "sites": [["Bi", "2i", 0.4613, 0.1155, 0.7729], ["Bi", "2i", 0.4738, 0.3715, 0.2069], ["Cu", "1a", 0, 0, 0], ["Cu", "1c", 0, 0.5, 0], ["V", "2i", 0.1124, 0.7692, 0.4233], ["O", "2i", 0.0569, 0.2648, 0.064], ["O", "2i", 0.2083, 0.3084, 0.6813], ["O", "2i", 0.2091, 0.7884, 0.66], ["O", "2i", 0.2395, 0.9955, 0.3687], ["O", "2i", 0.2513, 0.6243, 0.3517], ["O", "2i", 0.3263, 0.0697, 0.022], ["O", "2i", 0.3364, 0.5957, 0.0167]], "relaxed_in": "r²SCAN", "starting_structure": "a calculated one from the Alexandria database"}, "values": {"bulk_modulus_GPa": 76.0, "shear_modulus_GPa": 34.8, "young_modulus_GPa": 90.5, "poisson_ratio": 0.3, "elastically_stable": true, "elastic_constants_GPa": {"C11": 179, "C12": 79.4, "C13": 56.5, "C22": 152, "C23": 54.6, "C33": 78.5, "C44": 34.9, "C55": 36.9, "C66": 45.2, "C14": -0.8, "C15": 30.3, "C16": 5.5, "C24": 19.6, "C25": 20.8, "C26": 6.2, "C34": 5.7, "C35": 12.6, "C36": 0.6, "C45": 2.1, "C46": 12.1, "C56": -0.2}, "density_g_per_cm3": 7.14, "hydrostatic_bulk_modulus_GPa": 64.2, "bulk_modulus_bounds_GPa": [64.2, 87.8], "shear_modulus_bounds_GPa": [31.5, 38.0], "universal_anisotropy_index": 1.4, "bulk_over_shear_modulus": 2.19, "young_moduli_along_x_y_z_GPa": [111, 93.1, 53.0], "linear_compressibilities_along_x_y_z_per_TPa": [2.08, 3.07, 10.4], "longitudinal_sound_speed_km_per_s": 4.14, "transverse_sound_speed_km_per_s": 2.21, "mean_sound_speed_km_per_s": 2.47, "debye_temperature_K": 307, "minimum_lattice_thermal_conductivity_W_per_m_K": 0.83}, "ground_state": {"method": "r²SCAN", "program": "dft", "energy_above_hull_meV_per_atom": 53, "magnetic_order": "none"}, "notes_on_the_results": {"notes": ["The crystal is so anisotropic that its polycrystal's bulk modulus, and what follows from that, is only a rough guide."]}, "run_times": {"this_property": ["r²SCAN relaxation in a fixed cell for the elastic constants, 13 runs (22 atoms, 640 k-points): from 59 s (7 steps) to 2.0 min (8 steps) on 16 vCPUs (AMD EPYC), summing to 16 min.", "r²SCAN single point for the elastic constants (22 atoms, 640 k-points): 57 s on 16 vCPUs (AMD EPYC).", "Together these used 4.6 vCPU-hours."]}}